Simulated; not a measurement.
{"formula": "BaCa(HPO4)2", "space_group": "P2_1/c", "property": "orbital make-up of the electronic states", "method": {"name": "r²SCAN, with Löwdin's projections of the states", "program": "our DFT code", "known_error": "In our tests on 61 crystals, our DFT code and VASP agreed within 0.05 eV on a centre and 1 point on a share nine times in ten, but another choice of orbitals often changes a share by 10 to 60% of itself, and typically moves a centre by 0.1 eV, or by 0.3 for an early metal's d and 0.7 for a metal's p."}, "notes": ["Our DFT code projects the states on free atoms' orbitals, made orthogonal by Löwdin's method, and our own script averages over energy, so counts and shares are approximate.", "A shell's centre is the mean energy of the middle 80% of its filled states, over all its element's atoms, and its marks are the means around their 10% and 90% points. Its count includes its share of the bonds, so a formally empty shell has one too.", "What a shell has below the lowest energy that is counted, as in the 2s bands of N, O and F, is left out, so its count can be short.", "Energies are from the valence-band top, and states are counted down to −12 eV, or −17 for Ba 5p. A shell may have gaps between its marks, so its centre is a mean and needn't be a level. Weight in a distant band can pull a mark far out, and the centre too.", "The shares of the highest filled and the lowest empty state are means over any states that are degenerate with them. Those within 0.3 eV can differ, since a flatter band nearby can outweigh that state.", "The empty d shells of Ba and Ca are projected on for the shares, and not for the counts.", "The d shells of Ba and Ca are wide enough to take in part of the neighbours' states, so their weight in the filled states can be too high.", "These states are calculated without spin–orbit coupling, which would split Ba 5p.", "The remaining notes are on the crystal's structure and ground state.", "The gap in r²SCAN is typically 20 to 30% too narrow, by our tests."], "caution": "Some of these results are doubtful; see the notes after them.", "structure": {"cell": {"a": 9.855, "b": 7.931, "c": 9.538, "beta": 115.64}, "sites": [["Ba", "4e", 0.2251, 0.1435, 0.0528], ["Ca", "4e", 0.2755, 0.6414, 0.2117], ["H", "4e", 0.0496, 0.6644, 0.3407], ["H", "4e", 0.4912, -0.0275, 0.3745], ["P", "4e", 0.0729, 0.5655, 0.836], ["P", "4e", 0.4988, 0.7395, 0.5751], ["O", "4e", 0.0264, 0.7345, 0.8951], ["O", "4e", 0.0766, 0.5287, 0.2561], ["O", "4e", 0.1412, 0.6095, 0.7245], ["O", "4e", 0.1779, 0.0284, 0.481], ["O", "4e", 0.3509, 0.6627, 0.557], ["O", "4e", 0.3611, 0.1377, 0.8271], ["O", "4e", 0.4859, 0.0892, 0.3283], ["O", "4e", 0.4941, 0.7159, 0.9167]], "relaxed_in": "r²SCAN", "starting_structure": "a measured one from the Crystallography Open Database"}, "values": {"filled_shells": {"Ba 5p": {"electrons_per_atom": 6.0, "centre_eV": -10.16, "lower_mark_eV": -10.3, "upper_mark_eV": -8.9}, "H 1s": {"electrons_per_atom": 0.4, "centre_eV": -7.68, "lower_mark_eV": -9.0, "upper_mark_eV": -4.2}, "P 3p": {"electrons_per_atom": 1.1, "centre_eV": -4.75, "lower_mark_eV": -7.6, "upper_mark_eV": -2.5}, "O 2p": {"electrons_per_atom": 5.1, "centre_eV": -2.6, "lower_mark_eV": -6.4, "upper_mark_eV": -0.5}}, "shares_within_0.3_eV_of_the_valence_band_top_percent": {"O 2p": 97, "Ba 5d": 1, "Ca 3d": 1, "the rest": 1}, "shares_within_0.3_eV_of_the_conduction_band_bottom_percent": {"Ba 5d": 9, "O 2p": 3, "H 1s": 3, "Ca 3d": 2, "the rest": 82}, "shares_of_the_highest_filled_state_percent": {"O 2p": 97, "Ba 5d": 1, "Ca 3d": 1, "the rest": 1}, "shares_of_the_lowest_empty_state_percent": {"Ba 5d": 6, "H 1s": 3, "O 2p": 2, "Ca 3d": 2, "the rest": 87}}, "ground_state": {"method": "r²SCAN", "program": "our DFT code", "energy_above_hull_meV_per_atom": 0, "magnetic_order": "none"}, "notes_on_the_results": {"notes": ["The highest energy at which Ba 5p holds most of the states is −10.07 eV, and the next band begins 1.00 eV above that.", "The rest of the states lies in shells that aren't named, such as most elements' outer s, or in no orbital, as between the atoms. At the conduction-band bottom it is so large that the named shells are a poor description. Most metals' empty p shells aren't projected on, so their neighbours' counts and shares take in part of that weight."]}, "run_times": {"this_property": ["Our DFT code, r²SCAN single point with density of states, 2 runs (56 atoms, 36 k-points, 7×7×7 k-mesh for the density of states): 2.3 to 2.8 min each on 16 vCPUs (AMD EPYC).", "Of these, the runs added for the analysis of the shells (methods run: r²SCAN) used 36 vCPU-minutes.", "Of these, the runs added for the analysis of the band edges (methods run: r²SCAN) used 45 vCPU-minutes.", "A calculation may also rest on runs that weren't added for it."]}}